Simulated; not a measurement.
{"formula": "Zr4Co2In5", "space_group": "P2/m", "property": "relaxed structure and formation energy", "method": {"name": "r²SCAN", "program": "dft", "known_error": "On magnetic metals in our tests, it missed measured formation enthalpies by 0.08 eV per atom and volumes by 2% on average."}, "notes": ["A learned potential took the relaxation's first steps, and DFT finished it. No distortion of lower symmetry was looked for, except any that an order of spins or orbitals brings, so the crystal may be unstable against one.", "The hull is built from a list of measured and predicted phases of these elements, in the same method. Most of those were relaxed by a learned potential and then loosely by DFT, which in a few left the potential's cell as it was.", "In our tests the cohesive energies of 22 transition metals missed by 0.4 eV per atom on average, and a compound carries its elements' errors in proportion.", "The states at the Fermi level are averaged over about 0.1 eV.", "A label such as Zr1 counts that element's sites, in the structure's order.", "The formation energy is relative to ω-Zr (lower in r²SCAN than its usual form), ferromagnetic fcc Co (lower in r²SCAN than its usual form) and tetragonal In.", "Our list of phases has no other structure of this formula, so none was compared.", "r²SCAN puts the magnetic metals Cr, Fe and Co too low in energy beside many of their compounds, so one that has been made can seem unstable, most of all where that element is among its competing phases. In our tests, the formation energies of CoSb, Co₂P, Zr₂Co, HfCo₂, FeGe, FeSi and Cr₃Si lay about 0.1 to 0.2 eV per atom above measured ones, but those of Pt's alloys with Cr or Fe (CrPt₃, FePt, FePt₃ and Fe₃Pt) lay about as far below.", "r²SCAN can give a metal moments that are too large, or that the real one lacks, and can choose the wrong order."], "structure": {"cell": {"a": 7.512, "b": 3.269, "c": 9.125, "beta": 94.74}, "sites": [["Zr", "2m", 0.2963, 0, 0.561], ["Zr", "2m", 0.3179, 0, 0.154], ["Co", "2n", 0.4258, 0.5, 0.3661], ["In", "1b", 0, 0.5, 0], ["In", "2n", 0.0417, 0.5, 0.3307], ["In", "2n", 0.3401, 0.5, 0.8568]], "relaxed_in": "r²SCAN", "before_relaxation": {"source": "a calculated one from the Materials Project", "space_group": "P2/m", "cell": {"a": 7.517, "b": 3.29, "c": 9.038, "beta": 94.78}, "sites": [["Zr", "2m", 0.2993, 0, 0.5583], ["Zr", "2m", 0.3182, 0, 0.1588], ["Co", "2n", 0.4224, 0.5, 0.3662], ["In", "1b", 0, 0.5, 0], ["In", "2n", 0.0403, 0.5, 0.332], ["In", "2n", 0.3418, 0.5, 0.8569]]}}, "values": {"formation_energy_eV_per_atom": -0.404, "energy_above_hull_meV_per_atom": 0, "cohesive_energy_eV_per_atom": 4.42, "band_gap_eV": 0.0, "states_at_fermi_level_per_eV_per_atom": 0.34, "unenhanced_sommerfeld_coefficient_mJ_per_K2_per_mol_of_atoms": 0.79, "density_g_per_cm3": 7.86, "volume_Å3_per_atom": 20.3, "magnetic_order": "antiferromagnetic", "kind_of_order_is_decided_in_this_method": true, "net_moment_μB_per_formula_unit": 0.0, "dimensions_of_bonding": 3, "is_polar": false, "nearest_neighbours_Å": {"Co–Co": 2.6, "Zr–Co": 2.61, "Co–In": 2.8, "In–In": 2.96}, "neighbours": {"Zr1": "4 Co (2 at 2.66 and 2 at 2.69 Å), 6 In (2 at 3.15, 2 at 3.17 and 2 at 3.24 Å) and 3 Zr (2 at 3.27 and 1 at 3.34 Å)", "Zr2": "2 Co at 2.61 Å (78° apart), 8 In (2 at 3.05, 2 at 3.13 and 4 at 3.18 Å) and 2 Zr at 3.27 Å", "Co": "1 Co at 2.60 Å, 6 Zr (2 at 2.61, 2 at 2.66 and 2 at 2.69 Å) and 2 In at 2.80 and 2.88 Å", "In1": "6 In (2 at 2.96, 2 at 3.01 and 2 at 3.27 Å) and 4 Zr at 3.13 Å", "In2": "1 Co at 2.88 Å, 5 In at 3.01 to 3.27 Å and 6 Zr (2 at 3.17, 2 at 3.18 and 2 at 3.24 Å)", "In3": "1 Co at 2.80 Å, 5 In at 2.96 to 3.40 Å and 6 Zr (2 at 3.05, 2 at 3.15 and 2 at 3.18 Å)"}, "lowest_mixture_of_other_formulas": [{"formula": "Zr3Co2In3", "space_group": "P-62m", "share_of_atoms": 0.727, "formation_energy_eV_per_atom": -0.395, "structure_is_from": "Alexandria"}, {"formula": "ZrIn2", "space_group": "I4_1/amd", "share_of_atoms": 0.273, "formation_energy_eV_per_atom": -0.4, "structure_is_from": "the Materials Project"}], "energy_above_that_mixture_meV_per_atom": -8}, "notes_on_the_results": {"notes": ["The relaxed crystal is itself among the listed phases, one from the Materials Project, and the Materials Project or the COD lists a sample in its space group."]}, "run_times": {"relaxation_and_ground_state": ["r²SCAN single point, 2 runs (11 atoms): 19 s (216 k-points, light settings) and 24 s (48 k-points, spin-polarised) on 4 vCPUs (AMD EPYC).", "r²SCAN single point, 22 runs (spin-polarised): from 24 s (22 atoms, 108 k-points, light settings) to 72 s (22 atoms, 120 k-points, light settings) on 16 vCPUs, summing to 17 min.", "r²SCAN relaxation, 2 runs (spin-polarised): 2.0 min (11 atoms, 160 k-points, 7 steps) and 3.5 min (22 atoms, 96 k-points, 5 steps) on 16 vCPUs.", "r²SCAN single point with band energies (22 atoms, 200 k-points, bands at 168 k-points, spin-polarised): 2.6 min on 16 vCPUs (AMD EPYC).", "Together these used 6.7 vCPU-hours."]}}